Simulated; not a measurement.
{"formula": "BaCu2GaS4", "space_group": "I-42m", "property": "magnetic moments under pressure", "method": {"name": "r²SCAN, from cells of slightly less and more volume with the shape and atoms relaxed, at 0 K", "program": "dft", "known_error": "In our tests of r²SCAN on three strongly magnetic metals, the net moment's fall with pressure was within 12% of the measured one in two of them, but three times too small in YFe₂, and in 29 crystals whose d ln m/d ln V was 1 or more, another meta-GGA found no magnetic order in half, and typically differed by a factor of two in the rest."}, "caution": "The crystal's structure or ground state is in some doubt; see the notes after the results.", "values": {"log_moment_slope_with_log_volume": 1.39, "hydrostatic_bulk_modulus_GPa": 60.3}, "structure": {"cell": {"a": 6.403, "c": 8.253}, "sites": [["Ba", "2a", 0, 0, 0], ["Cu", "4d", 0, 0.5, 0.25], ["Ga", "2b", 0, 0, 0.5], ["S", "8i", 0.1986, 0.1986, 0.3301]], "relaxed_in": "r²SCAN", "starting_structure": "a calculated one from the Alexandria database"}, "ground_state": {"method": "r²SCAN", "program": "dft", "energy_above_hull_meV_per_atom": 71, "magnetic_order": "antiferromagnetic", "kind_of_order_is_decided_in_this_method": false}, "notes_on_the_results": {"notes": ["With 2% less and more volume (steps of 0.02 in ln V), and the shape and atoms relaxed, in the same magnetic order, the pressure changes by +1.25 and −1.16 GPa, which is a bulk modulus of 60.3 GPa. Each 1% of volume changes a by 0.17% and c by 0.66%.", "The integral of the spin density's size, which is 0.09 μB per atom, changes by −2.89% when squeezed and by +2.66% when stretched, so d ln m/d ln V is 1.39.", "The remaining notes are on the crystal's structure and ground state.", "The magnetic order is undecided, since the lowest states are too close to rank with confidence. DFT often gives a metal weak moments that the real one lacks, so this one's may not be real."]}, "run_times": {"this_property": ["r²SCAN relaxation in a fixed cell, 5 runs (16 atoms, 256 k-points, spin-polarised): from 22 s to 65 s (both of those: 3 steps) on 16 vCPUs, summing to 3.2 min."]}}